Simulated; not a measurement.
{"material": "amorphous Sm₀.₇Si₀.₃O₁.₆₅ on GaN", "family": "amorphous insulators on GaN and silicon carbide", "design": {"channel": "GaN", "host": "Sm", "guest": "Si", "share": 0.3, "nitrogen": 0}, "what": "one periodic stack of amorphous Sm₀.₇Si₀.₃O₁.₆₅ and GaN(0001), with two interfaces", "formula": "Ga120Sm28H18N120O75Si12", "method": "Quenched from the melt with the learned potential PET-MAD, and partly relaxed in r²SCAN (our DFT code) with the channel's inner planes held. The barriers use this stack's line-up, HSE06 edges for the channel, and dielectric-dependent PBE0 edges for the vibrating glass. The channel is two mirrored halves, whose backs are capped with hydrogen and face each other across a gap.", "check_against_measurements": {"summary": "Barriers for holes were compared with 18 photoemission values from three groups, mostly of simple oxides on GaN. A change of insulator within one group's values was 0.63 eV off, against 1.03 eV for predicting no change, but among the metal oxides alone it was hardly better than predicting no change. Barriers for electrons failed the same check (1.6 eV off, no better than no change), and oxynitrides, the interface's own dipole and the other properties are unchecked.", "properties": {"barrier for holes": {"bar": "missed, with an error in a change of 0.63 eV, where 0.5 was allowed and predicting no change gives 1.03", "least_change_taken_as_resolved": "0.65 eV"}}, "failed": {"barrier for electrons": "an error in a change of 1.63 eV, against a bar of 0.50 and 1.60 for predicting no change"}}, "known_limit": "Against 12 measured cases on GaN and SiC, ten of this method's conduction edges were within about 0.8 eV, as often high as low. MgO's was about 3 eV too low, and that of an oxide of Al and Ti 1.5 eV too high. So a change in the barrier for electrons between insulators was no better than predicting none. Where our DFT code holds a lanthanide's 4f shell in the core, it uses pslibrary's PAW files with an added f projector. That projector was set by agreement with VASP, so a repeat in VASP isn't wholly independent.", "caveats": ["The learned potential treated Sm as Y. DFT has Sm with its 4f shell in the core, so the edges leave out any 4f levels.", "By our own rule, a cell is partly crystallised if its cations' strongest Bragg peak is over half a perfect crystal's. Glassy ones have 0.15 to 0.4 of it, and some lie between.", "The hybrid's gaps of these glasses can miss those of real films by about 2 eV either way. Silica's is 9.9 eV against a measured 8.9 (Afanas'ev and Stesmans, 2000), and MgO's barriers on GaN are 2.3 eV for holes and 0.1 for electrons, against a measured 1.2 and 2.8 (Supardan and colleagues, 2019)."], "quench_ps": 13.8, "partly_crystallised": false, "strongest_bragg_peak_of_the_cations": 0.245, "barriers_ev": {"electrons": 1.626, "holes": 1.324}, "r2scan_gap_at_one_k_point_ev": 2.421, "largest_force_left_ev_angstrom": 0.06, "structure_from_learned_potential": {"lattice_angstrom": [[9.567, 5.524, 0.0], [-9.567, 5.524, 0.0], [0.0, 0.0, 45.55]], "sites_fractional": [["Ga", 0.9968, 0.491, 0.6144], ["Ga", 0.172, 0.8367, 0.6112], ["Ga", 0.0045, 0.999, 0.6157], ["Ga", 0.1654, 0.3303, 0.6169], ["Ga", 0.3323, 0.6668, 0.6175], ["Ga", 0.3363, 0.1678, 0.6127], ["Ga", 0.5043, 0.5009, 0.6147], ["Ga", 0.6693, 0.8354, 0.6169], ["Ga", 0.502, 0.004, 0.6188], ["Ga", 0.6646, 0.3306, 0.6173], ["Ga", 0.8452, 0.6656, 0.6166], ["Ga", 0.8364, 0.165, 0.618], ["N", 0.1651, 0.6637, 0.602], ["N", 0.3398, 0.0024, 0.6002], ["N", 0.1671, 0.1662, 0.6014], ["N", 0.3332, 0.4997, 0.6028], ["N", 0.5003, 0.8337, 0.6032], ["N", 0.5023, 0.3337, 0.6012], ["N", 0.6753, 0.6696, 0.6028], ["N", 0.8381, 0.0001, 0.603], ["N", 0.6704, 0.166, 0.603], ["N", 0.8317, 0.4951, 0.6016], ["N", 0.0028, 0.835, 0.6007], ["N", 0.0009, 0.328, 0.6014], ["Ga", 0.1667, 0.6654, 0.5587], ["Ga", 0.3357, 0.0008, 0.558], ["Ga", 0.1662, 0.1668, 0.5587], ["Ga", 0.3329, 0.5, 0.5595], ["Ga", 0.4999, 0.8338, 0.56], ["Ga", 0.5013, 0.3338, 0.5586], ["Ga", 0.6684, 0.6678, 0.5596], ["Ga", 0.8338, 0.0004, 0.5596], ["Ga", 0.6672, 0.1664, 0.56], ["Ga", 0.8324, 0.4991, 0.559], ["Ga", 0.9992, 0.8335, 0.5582], ["Ga", 0.9997, 0.3317, 0.5589], ["N", 0.0, 0.5, 0.5449], ["N", 0.1667, 0.8333, 0.5449], ["N", 0.0, 0.0, 0.5449], ["N", 0.1667, 0.3333, 0.5449], ["N", 0.3333, 0.6667, 0.5449], ["N", 0.3333, 0.1667, 0.5449], ["N", 0.5, 0.5, 0.5449], ["N", 0.6667, 0.8333, 0.5449], ["N", 0.5, 0.0, 0.5449], ["N", 0.6667, 0.3333, 0.5449], ["N", 0.8333, 0.6667, 0.5449], ["N", 0.8333, 0.1667, 0.5449], ["Ga", 0.0, 0.5, 0.5019], ["Ga", 0.1667, 0.8333, 0.5019], ["Ga", 0.0, 0.0, 0.5019], ["Ga", 0.1667, 0.3333, 0.5019], ["Ga", 0.3333, 0.6667, 0.5019], ["Ga", 0.3333, 0.1667, 0.5019], ["Ga", 0.5, 0.5, 0.5019], ["Ga", 0.6667, 0.8333, 0.5019], ["Ga", 0.5, 0.0, 0.5019], ["Ga", 0.6667, 0.3333, 0.5019], ["Ga", 0.8333, 0.6667, 0.5019], ["Ga", 0.8333, 0.1667, 0.5019], ["N", 0.1667, 0.6667, 0.4879], ["N", 0.3333, 1.0, 0.4879], ["N", 0.1667, 0.1667, 0.4879], ["N", 0.3333, 0.5, 0.4879], ["N", 0.5, 0.8333, 0.4879], ["N", 0.5, 0.3333, 0.4879], ["N", 0.6667, 0.6667, 0.4879], ["N", 0.8333, 1.0, 0.4879], ["N", 0.6667, 0.1667, 0.4879], ["N", 0.8333, 0.5, 0.4879], ["N", 0.0, 0.8333, 0.4879], ["N", 1.0, 0.3333, 0.4879], ["Ga", 0.1667, 0.6667, 0.4449], ["Ga", 0.3333, 1.0, 0.4449], ["Ga", 0.1667, 0.1667, 0.4449], ["Ga", 0.3333, 0.5, 0.4449], ["Ga", 0.5, 0.8333, 0.4449], ["Ga", 0.5, 0.3333, 0.4449], ["Ga", 0.6667, 0.6667, 0.4449], ["Ga", 0.8333, 1.0, 0.4449], ["Ga", 0.6667, 0.1667, 0.4449], ["Ga", 0.8333, 0.5, 0.4449], ["Ga", 0.0, 0.8333, 0.4449], ["Ga", 1.0, 0.3333, 0.4449], ["N", 0.0, 0.5, 0.4309], ["N", 0.1667, 0.8333, 0.4309], ["N", 0.0, 0.0, 0.4309], ["N", 0.1667, 0.3333, 0.4309], ["N", 0.3333, 0.6667, 0.4309], ["N", 0.3333, 0.1667, 0.4309], ["N", 0.5, 0.5, 0.4309], ["N", 0.6667, 0.8333, 0.4309], ["N", 0.5, 0.0, 0.4309], ["N", 0.6667, 0.3333, 0.4309], ["N", 0.8333, 0.6667, 0.4309], ["N", 0.8333, 0.1667, 0.4309], ["Ga", 0.0, 0.5, 0.3879], ["Ga", 0.1667, 0.8333, 0.3879], ["Ga", 0.0, 0.0, 0.3879], ["Ga", 0.1667, 0.3333, 0.3879], ["Ga", 0.3333, 0.6667, 0.3879], ["Ga", 0.3333, 0.1667, 0.3879], ["Ga", 0.5, 0.5, 0.3879], ["Ga", 0.6667, 0.8333, 0.3879], ["Ga", 0.5, 0.0, 0.3879], ["Ga", 0.6667, 0.3333, 0.3879], ["Ga", 0.8333, 0.6667, 0.3879], ["Ga", 0.8333, 0.1667, 0.3879], ["N", 0.1667, 0.6667, 0.3738], ["N", 0.3333, 1.0, 0.3738], ["N", 0.1667, 0.1667, 0.3738], ["N", 0.3333, 0.5, 0.3738], ["N", 0.5, 0.8333, 0.3738], ["N", 0.5, 0.3333, 0.3738], ["N", 0.6667, 0.6667, 0.3738], ["N", 0.8333, 1.0, 0.3738], ["N", 0.6667, 0.1667, 0.3738], ["N", 0.8333, 0.5, 0.3738], ["N", 0.0, 0.8333, 0.3738], ["N", 1.0, 0.3333, 0.3738], ["H", 0.3333, 1.0, 0.3515], ["H", 0.1667, 0.1667, 0.3515], ["H", 0.3333, 0.5, 0.3515], ["H", 0.5, 0.8333, 0.3515], ["H", 0.6667, 0.6667, 0.3515], ["H", 0.6667, 0.1667, 0.3515], ["H", 0.8333, 0.5, 0.3515], ["H", 0.0, 0.8333, 0.3515], ["H", 1.0, 0.3333, 0.3515], ["Ga", 0.999, 0.4975, 0.0009], ["Ga", 0.1745, 0.8428, 0.9994], ["Ga", 0.999, 0.0024, 0.996], ["Ga", 0.171, 0.3328, 0.9998], ["Ga", 0.3407, 0.6677, 0.9993], ["Ga", 0.3317, 0.1621, 0.999], ["Ga", 0.504, 0.5023, 0.0051], ["Ga", 0.6696, 0.8332, 0.0015], ["Ga", 0.5037, 0.0033, 0.0011], ["Ga", 0.6695, 0.3361, 0.0027], ["Ga", 0.8438, 0.6743, 0.9954], ["Ga", 0.8345, 0.1675, 0.0011], ["N", 0.1706, 0.6681, 0.0111], ["N", 0.3377, 0.0035, 0.0154], ["N", 0.1672, 0.1641, 0.0131], ["N", 0.3346, 0.5018, 0.0153], ["N", 0.5021, 0.8339, 0.0141], ["N", 0.4984, 0.3301, 0.014], ["N", 0.6766, 0.6694, 0.0146], ["N", 0.8343, 0.0009, 0.0137], ["N", 0.6686, 0.1689, 0.0156], ["N", 0.8379, 0.5071, 0.0139], ["N", 0.0053, 0.8392, 0.0126], ["N", 0.0042, 0.3342, 0.0146], ["Ga", 0.1675, 0.6674, 0.0561], ["Ga", 0.3337, 0.0007, 0.0574], ["Ga", 0.1662, 0.1654, 0.0561], ["Ga", 0.3323, 0.5001, 0.0576], ["Ga", 0.5002, 0.8333, 0.0571], ["Ga", 0.499, 0.3313, 0.0574], ["Ga", 0.6701, 0.668, 0.0572], ["Ga", 0.8345, 0.0004, 0.0567], ["Ga", 0.6669, 0.1665, 0.0577], ["Ga", 0.8344, 0.5026, 0.0568], ["Ga", 0.0002, 0.8343, 0.0556], ["Ga", 0.0007, 0.3333, 0.0571], ["N", 0.0, 0.5, 0.0711], ["N", 0.1667, 0.8333, 0.0711], ["N", 0.0, 0.0, 0.0711], ["N", 0.1667, 0.3333, 0.0711], ["N", 0.3333, 0.6667, 0.0711], ["N", 0.3333, 0.1667, 0.0711], ["N", 0.5, 0.5, 0.0711], ["N", 0.6667, 0.8333, 0.0711], ["N", 0.5, 0.0, 0.0711], ["N", 0.6667, 0.3333, 0.0711], ["N", 0.8333, 0.6667, 0.0711], ["N", 0.8333, 0.1667, 0.0711], ["Ga", 0.0, 0.5, 0.114], ["Ga", 0.1667, 0.8333, 0.114], ["Ga", 0.0, 0.0, 0.114], ["Ga", 0.1667, 0.3333, 0.114], ["Ga", 0.3333, 0.6667, 0.114], ["Ga", 0.3333, 0.1667, 0.114], ["Ga", 0.5, 0.5, 0.114], ["Ga", 0.6667, 0.8333, 0.114], ["Ga", 0.5, 0.0, 0.114], ["Ga", 0.6667, 0.3333, 0.114], ["Ga", 0.8333, 0.6667, 0.114], ["Ga", 0.8333, 0.1667, 0.114], ["N", 0.1667, 0.6667, 0.1281], ["N", 0.3333, 1.0, 0.1281], ["N", 0.1667, 0.1667, 0.1281], ["N", 0.3333, 0.5, 0.1281], ["N", 0.5, 0.8333, 0.1281], ["N", 0.5, 0.3333, 0.1281], ["N", 0.6667, 0.6667, 0.1281], ["N", 0.8333, 1.0, 0.1281], ["N", 0.6667, 0.1667, 0.1281], ["N", 0.8333, 0.5, 0.1281], ["N", 0.0, 0.8333, 0.1281], ["N", 1.0, 0.3333, 0.1281], ["Ga", 0.1667, 0.6667, 0.1711], ["Ga", 0.3333, 1.0, 0.1711], ["Ga", 0.1667, 0.1667, 0.1711], ["Ga", 0.3333, 0.5, 0.1711], ["Ga", 0.5, 0.8333, 0.1711], ["Ga", 0.5, 0.3333, 0.1711], ["Ga", 0.6667, 0.6667, 0.1711], ["Ga", 0.8333, 1.0, 0.1711], ["Ga", 0.6667, 0.1667, 0.1711], ["Ga", 0.8333, 0.5, 0.1711], ["Ga", 0.0, 0.8333, 0.1711], ["Ga", 1.0, 0.3333, 0.1711], ["N", 0.0, 0.5, 0.1851], ["N", 0.1667, 0.8333, 0.1851], ["N", 0.0, 0.0, 0.1851], ["N", 0.1667, 0.3333, 0.1851], ["N", 0.3333, 0.6667, 0.1851], ["N", 0.3333, 0.1667, 0.1851], ["N", 0.5, 0.5, 0.1851], ["N", 0.6667, 0.8333, 0.1851], ["N", 0.5, 0.0, 0.1851], ["N", 0.6667, 0.3333, 0.1851], ["N", 0.8333, 0.6667, 0.1851], ["N", 0.8333, 0.1667, 0.1851], ["Ga", 0.0, 0.5, 0.2281], ["Ga", 0.1667, 0.8333, 0.2281], ["Ga", 0.0, 0.0, 0.2281], ["Ga", 0.1667, 0.3333, 0.2281], ["Ga", 0.3333, 0.6667, 0.2281], ["Ga", 0.3333, 0.1667, 0.2281], ["Ga", 0.5, 0.5, 0.2281], ["Ga", 0.6667, 0.8333, 0.2281], ["Ga", 0.5, 0.0, 0.2281], ["Ga", 0.6667, 0.3333, 0.2281], ["Ga", 0.8333, 0.6667, 0.2281], ["Ga", 0.8333, 0.1667, 0.2281], ["N", 0.1667, 0.6667, 0.2421], ["N", 0.3333, 1.0, 0.2421], ["N", 0.1667, 0.1667, 0.2421], ["N", 0.3333, 0.5, 0.2421], ["N", 0.5, 0.8333, 0.2421], ["N", 0.5, 0.3333, 0.2421], ["N", 0.6667, 0.6667, 0.2421], ["N", 0.8333, 1.0, 0.2421], ["N", 0.6667, 0.1667, 0.2421], ["N", 0.8333, 0.5, 0.2421], ["N", 0.0, 0.8333, 0.2421], ["N", 1.0, 0.3333, 0.2421], ["H", 0.3333, 1.0, 0.2645], ["H", 0.1667, 0.1667, 0.2645], ["H", 0.3333, 0.5, 0.2645], ["H", 0.5, 0.8333, 0.2645], ["H", 0.6667, 0.6667, 0.2645], ["H", 0.6667, 0.1667, 0.2645], ["H", 0.8333, 0.5, 0.2645], ["H", 0.0, 0.8333, 0.2645], ["H", 1.0, 0.3333, 0.2645], ["O", 0.6316, 0.1292, 0.8762], ["Sm", 0.0716, 0.777, 0.9231], ["Sm", 0.1415, 0.1743, 0.9249], ["O", 0.1332, 0.0497, 0.8069], ["Sm", 0.8607, 0.164, 0.8836], ["O", 0.5587, 0.721, 0.8007], ["O", 0.3381, 0.1498, 0.9565], ["Sm", 0.4384, 0.5229, 0.8729], ["O", 0.3158, 0.6664, 0.6585], ["O", 0.6837, 0.1359, 0.7708], ["O", 0.3684, 0.6718, 0.8801], ["O", 0.8331, 0.1789, 0.7217], ["Si", 0.6965, 0.7202, 0.815], ["O", 0.8799, 0.7085, 0.9556], ["Sm", 0.5049, 0.8993, 0.8891], ["O", 0.4102, 0.1585, 0.7453], ["O", 0.7392, 0.3728, 0.8183], ["Sm", 0.0031, 0.3135, 0.7593], ["O", 0.37, 0.6496, 0.9569], ["O", 0.988, 0.4709, 0.6546], ["O", 0.1006, 0.6144, 0.9039], ["O", 0.8168, 0.1905, 0.962], ["Sm", 0.7046, 0.9957, 0.8058], ["Sm", 0.1503, 0.5749, 0.8612], ["O", 0.7888, 0.7254, 0.7858], ["O", 0.9172, 0.4173, 0.8598], ["Sm", 0.5003, 0.846, 0.6829], ["Si", 0.2874, 0.0667, 0.8116], ["O", 0.2341, 0.9994, 0.7003], ["O", 0.3834, 0.6512, 0.753], ["O", 0.8685, 0.7237, 0.8894], ["Si", 0.5163, 0.6513, 0.9485], ["O", 0.7566, 0.6317, 0.7214], ["O", 0.9285, 0.5275, 0.7098], ["O", 0.0157, 0.1118, 0.862], ["O", 0.1746, 0.455, 0.7194], ["Sm", 0.2925, 0.9336, 0.7414], ["O", 0.2015, 0.361, 0.7808], ["O", 0.4088, 0.2224, 0.8081], ["O", 0.0811, 0.8444, 0.7605], ["O", 0.1756, 0.8595, 0.652], ["Si", 0.8162, 0.3259, 0.95], ["O", 0.9957, 0.4058, 0.806], ["O", 0.5103, 0.5157, 0.9647], ["O", 0.9722, 0.7025, 0.8334], ["O", 0.2552, 0.7342, 0.7149], ["O", 0.3656, 0.3286, 0.7043], ["Sm", 0.3066, 0.2856, 0.7489], ["Si", 0.8603, 0.3402, 0.8279], ["O", 0.1601, 0.3155, 0.6576], ["Sm", 0.6971, 0.6696, 0.6761], ["O", 0.2427, 0.7171, 0.8211], ["Si", 0.6321, 0.2401, 0.8981], ["Sm", 0.9991, 0.9053, 0.8579], ["O", 0.3316, 0.9172, 0.9126], ["O", 0.9704, 0.4639, 0.959], ["O", 0.7237, 0.9507, 0.8997], ["Sm", 0.8134, 0.3199, 0.6821], ["Sm", 0.0835, 0.6614, 0.677], ["O", 0.6928, 0.355, 0.9619], ["Sm", 0.9893, 0.6544, 0.7877], ["Si", 0.6951, 0.058, 0.7407], ["O", 0.8257, 0.1802, 0.8341], ["Sm", 0.3128, 0.5741, 0.798], ["O", 0.6282, 0.3813, 0.8895], ["Si", 0.7921, 0.5077, 0.7278], ["Si", 0.1892, 0.9997, 0.6667], ["O", 0.3448, 0.3515, 0.9043], ["Sm", 0.088, 0.234, 0.8229], ["Sm", 0.1569, 0.4868, 0.933], ["O", 0.0672, 0.137, 0.7341], ["O", 0.8143, 0.4904, 0.7625], ["Sm", 0.8188, 0.8421, 0.9258], ["O", 0.6478, 0.3176, 0.6576], ["O", 0.044, 0.0041, 0.6596], ["O", 0.5608, 0.6356, 0.9155], ["O", 0.977, 0.0147, 0.9565], ["O", 0.6376, 0.5948, 0.8396], ["O", 0.8534, 0.1668, 0.6588], ["Sm", 0.7965, 0.5455, 0.8601], ["O", 0.1859, 0.3372, 0.9602], ["O", 0.4974, 0.0103, 0.6587], ["Sm", 0.3392, 0.4847, 0.6812], ["O", 0.5489, 0.9911, 0.7224], ["O", 0.3363, 0.9611, 0.7926], ["O", 0.2519, 0.4527, 0.8412], ["O", 0.4972, 0.9228, 0.8346], ["O", 0.7256, 0.9317, 0.7528], ["Sm", 0.4696, 0.2161, 0.6922], ["Sm", 0.9628, 0.9618, 0.7661], ["O", 0.2741, 0.9696, 0.8417], ["O", 0.6737, 0.8405, 0.6575], ["O", 0.2154, 0.8839, 0.9601], ["O", 0.6475, 0.7963, 0.961], ["O", 0.3181, 0.1422, 0.6532], ["O", 0.1325, 0.5805, 0.764], ["O", 0.7875, 0.3009, 0.9148], ["O", 0.933, 0.1223, 0.788], ["O", 0.5032, 0.1673, 0.9209], ["O", 0.5132, 0.4507, 0.7646], ["Si", 0.3734, 0.0163, 0.9425], ["O", 0.5288, 0.671, 0.7042], ["Sm", 0.0102, 0.1577, 0.6865], ["Sm", 0.5057, 0.3648, 0.9324], ["Sm", 0.5955, 0.308, 0.7765], ["O", 0.8807, 0.6719, 0.6565], ["O", 0.0546, 0.3044, 0.9071], ["O", 0.0697, 0.9622, 0.9047], ["Sm", 0.5983, 0.6657, 0.7501], ["Si", 0.2363, 0.606, 0.7363], ["O", 0.4916, 0.0057, 0.9616], ["Si", 0.3444, 0.8847, 0.824], ["O", 0.5146, 0.5067, 0.6547], ["O", 0.6691, 0.3506, 0.718], ["O", 0.7944, 0.874, 0.8301]]}, "structure_after_r2scan": {"lattice_angstrom": [[9.567, 5.524, 0.0], [-9.567, 5.524, 0.0], [0.0, 0.0, 45.55]], "sites_fractional": [["Ga", 0.9944, 0.4879, 0.6133], ["Ga", 0.1711, 0.8357, 0.6097], ["Ga", 0.0021, 0.9974, 0.615], ["Ga", 0.1644, 0.3295, 0.6154], ["Ga", 0.3309, 0.6666, 0.6163], ["Ga", 0.3332, 0.1654, 0.6124], ["Ga", 0.5018, 0.498, 0.6145], ["Ga", 0.669, 0.8338, 0.6162], ["Ga", 0.5024, 0.0065, 0.6183], ["Ga", 0.6628, 0.3312, 0.6165], ["Ga", 0.8466, 0.6648, 0.6153], ["Ga", 0.8367, 0.1629, 0.6171], ["N", 0.163, 0.6619, 0.6013], ["N", 0.3399, 0.0023, 0.5997], ["N", 0.1652, 0.1642, 0.6008], ["N", 0.3334, 0.5002, 0.6023], ["N", 0.5002, 0.8348, 0.6032], ["N", 0.499, 0.3314, 0.6007], ["N", 0.6739, 0.6667, 0.6027], ["N", 0.8365, 0.9978, 0.6021], ["N", 0.6711, 0.1671, 0.6027], ["N", 0.8305, 0.4937, 0.6007], ["N", 0.0024, 0.835, 0.5998], ["N", 0.9996, 0.326, 0.6003], ["Ga", 0.1663, 0.6649, 0.5584], ["Ga", 0.3361, 0.0013, 0.5578], ["Ga", 0.1659, 0.1665, 0.5584], ["Ga", 0.3331, 0.5001, 0.5593], ["Ga", 0.5, 0.8343, 0.5599], ["Ga", 0.5007, 0.3334, 0.5584], ["Ga", 0.6681, 0.6672, 0.5596], ["Ga", 0.8338, 0.0003, 0.5592], ["Ga", 0.6674, 0.1667, 0.5599], ["Ga", 0.8322, 0.4988, 0.5586], ["Ga", 0.999, 0.8337, 0.5578], ["Ga", 0.9995, 0.3315, 0.5584], ["N", 0.0, 0.5, 0.5449], ["N", 0.1667, 0.8333, 0.5449], ["N", 0.0, 0.0, 0.5449], ["N", 0.1667, 0.3333, 0.5449], ["N", 0.3333, 0.6667, 0.5449], ["N", 0.3333, 0.1667, 0.5449], ["N", 0.5, 0.5, 0.5449], ["N", 0.6667, 0.8333, 0.5449], ["N", 0.5, 0.0, 0.5449], ["N", 0.6667, 0.3333, 0.5449], ["N", 0.8333, 0.6667, 0.5449], ["N", 0.8333, 0.1667, 0.5449], ["Ga", 0.0, 0.5, 0.5019], ["Ga", 0.1667, 0.8333, 0.5019], ["Ga", 0.0, 0.0, 0.5019], ["Ga", 0.1667, 0.3333, 0.5019], ["Ga", 0.3333, 0.6667, 0.5019], ["Ga", 0.3333, 0.1667, 0.5019], ["Ga", 0.5, 0.5, 0.5019], ["Ga", 0.6667, 0.8333, 0.5019], ["Ga", 0.5, 0.0, 0.5019], ["Ga", 0.6667, 0.3333, 0.5019], ["Ga", 0.8333, 0.6667, 0.5019], ["Ga", 0.8333, 0.1667, 0.5019], ["N", 0.1667, 0.6667, 0.4879], ["N", 0.3333, 1.0, 0.4879], ["N", 0.1667, 0.1667, 0.4879], ["N", 0.3333, 0.5, 0.4879], ["N", 0.5, 0.8333, 0.4879], ["N", 0.5, 0.3333, 0.4879], ["N", 0.6667, 0.6667, 0.4879], ["N", 0.8333, 1.0, 0.4879], ["N", 0.6667, 0.1667, 0.4879], ["N", 0.8333, 0.5, 0.4879], ["N", 0.0, 0.8333, 0.4879], ["N", 1.0, 0.3333, 0.4879], ["Ga", 0.1667, 0.6667, 0.4449], ["Ga", 0.3333, 1.0, 0.4449], ["Ga", 0.1667, 0.1667, 0.4449], ["Ga", 0.3333, 0.5, 0.4449], ["Ga", 0.5, 0.8333, 0.4449], ["Ga", 0.5, 0.3333, 0.4449], ["Ga", 0.6667, 0.6667, 0.4449], ["Ga", 0.8333, 1.0, 0.4449], ["Ga", 0.6667, 0.1667, 0.4449], ["Ga", 0.8333, 0.5, 0.4449], ["Ga", 0.0, 0.8333, 0.4449], ["Ga", 1.0, 0.3333, 0.4449], ["N", 0.0, 0.5, 0.4309], ["N", 0.1667, 0.8333, 0.4309], ["N", 0.0, 0.0, 0.4309], ["N", 0.1667, 0.3333, 0.4309], ["N", 0.3333, 0.6667, 0.4309], ["N", 0.3333, 0.1667, 0.4309], ["N", 0.5, 0.5, 0.4309], ["N", 0.6667, 0.8333, 0.4309], ["N", 0.5, 0.0, 0.4309], ["N", 0.6667, 0.3333, 0.4309], ["N", 0.8333, 0.6667, 0.4309], ["N", 0.8333, 0.1667, 0.4309], ["Ga", 0.0, 0.5, 0.3879], ["Ga", 0.1667, 0.8333, 0.3879], ["Ga", 0.0, 0.0, 0.3879], ["Ga", 0.1667, 0.3333, 0.3879], ["Ga", 0.3333, 0.6667, 0.3879], ["Ga", 0.3333, 0.1667, 0.3879], ["Ga", 0.5, 0.5, 0.3879], ["Ga", 0.6667, 0.8333, 0.3879], ["Ga", 0.5, 0.0, 0.3879], ["Ga", 0.6667, 0.3333, 0.3879], ["Ga", 0.8333, 0.6667, 0.3879], ["Ga", 0.8333, 0.1667, 0.3879], ["N", 0.1667, 0.6667, 0.3738], ["N", 0.3333, 1.0, 0.3738], ["N", 0.1667, 0.1667, 0.3738], ["N", 0.3333, 0.5, 0.3738], ["N", 0.5, 0.8333, 0.3738], ["N", 0.5, 0.3333, 0.3738], ["N", 0.6667, 0.6667, 0.3738], ["N", 0.8333, 1.0, 0.3738], ["N", 0.6667, 0.1667, 0.3738], ["N", 0.8333, 0.5, 0.3738], ["N", 0.0, 0.8333, 0.3738], ["N", 1.0, 0.3333, 0.3738], ["H", 0.3333, 1.0, 0.3515], ["H", 0.1667, 0.1667, 0.3515], ["H", 0.3333, 0.5, 0.3515], ["H", 0.5, 0.8333, 0.3515], ["H", 0.6667, 0.6667, 0.3515], ["H", 0.6667, 0.1667, 0.3515], ["H", 0.8333, 0.5, 0.3515], ["H", 0.0, 0.8333, 0.3515], ["H", 1.0, 0.3333, 0.3515], ["Ga", 0.9936, 0.4968, 0.0008], ["Ga", 0.1693, 0.8407, 0.002], ["Ga", 0.996, 0.0026, 0.9968], ["Ga", 0.1672, 0.3344, 0.9986], ["Ga", 0.3351, 0.6688, 0.0011], ["Ga", 0.3257, 0.159, 0.0007], ["Ga", 0.4999, 0.5051, 0.0055], ["Ga", 0.6655, 0.8344, 0.0033], ["Ga", 0.4994, 0.0011, 0.0015], ["Ga", 0.6655, 0.3355, 0.0036], ["Ga", 0.8355, 0.6728, 0.9974], ["Ga", 0.8317, 0.1679, 0.0008], ["N", 0.1645, 0.666, 0.0124], ["N", 0.3352, 0.0028, 0.0165], ["N", 0.1635, 0.1662, 0.0133], ["N", 0.33, 0.5014, 0.0156], ["N", 0.498, 0.834, 0.0154], ["N", 0.4944, 0.3316, 0.0138], ["N", 0.6713, 0.6699, 0.0157], ["N", 0.8316, 0.0023, 0.0141], ["N", 0.6651, 0.1678, 0.0155], ["N", 0.8335, 0.5059, 0.0146], ["N", 0.0002, 0.8388, 0.0136], ["N", 0.0007, 0.3345, 0.0143], ["Ga", 0.1663, 0.6664, 0.0566], ["Ga", 0.3338, 0.0007, 0.0581], ["Ga", 0.1654, 0.1662, 0.0562], ["Ga", 0.3313, 0.4995, 0.0577], ["Ga", 0.4995, 0.8335, 0.0577], ["Ga", 0.4985, 0.3318, 0.0574], ["Ga", 0.6692, 0.6679, 0.0578], ["Ga", 0.8343, 0.0009, 0.0569], ["Ga", 0.6666, 0.1661, 0.0576], ["Ga", 0.8342, 0.5024, 0.0572], ["Ga", 0.9992, 0.8345, 0.0562], ["Ga", 0.0006, 0.3334, 0.0568], ["N", 0.0, 0.5, 0.0711], ["N", 0.1667, 0.8333, 0.0711], ["N", 0.0, 0.0, 0.0711], ["N", 0.1667, 0.3333, 0.0711], ["N", 0.3333, 0.6667, 0.0711], ["N", 0.3333, 0.1667, 0.0711], ["N", 0.5, 0.5, 0.0711], ["N", 0.6667, 0.8333, 0.0711], ["N", 0.5, 0.0, 0.0711], ["N", 0.6667, 0.3333, 0.0711], ["N", 0.8333, 0.6667, 0.0711], ["N", 0.8333, 0.1667, 0.0711], ["Ga", 0.0, 0.5, 0.114], ["Ga", 0.1667, 0.8333, 0.114], ["Ga", 0.0, 0.0, 0.114], ["Ga", 0.1667, 0.3333, 0.114], ["Ga", 0.3333, 0.6667, 0.114], ["Ga", 0.3333, 0.1667, 0.114], ["Ga", 0.5, 0.5, 0.114], ["Ga", 0.6667, 0.8333, 0.114], ["Ga", 0.5, 0.0, 0.114], ["Ga", 0.6667, 0.3333, 0.114], ["Ga", 0.8333, 0.6667, 0.114], ["Ga", 0.8333, 0.1667, 0.114], ["N", 0.1667, 0.6667, 0.1281], ["N", 0.3333, 1.0, 0.1281], ["N", 0.1667, 0.1667, 0.1281], ["N", 0.3333, 0.5, 0.1281], ["N", 0.5, 0.8333, 0.1281], ["N", 0.5, 0.3333, 0.1281], ["N", 0.6667, 0.6667, 0.1281], ["N", 0.8333, 1.0, 0.1281], ["N", 0.6667, 0.1667, 0.1281], ["N", 0.8333, 0.5, 0.1281], ["N", 0.0, 0.8333, 0.1281], ["N", 1.0, 0.3333, 0.1281], ["Ga", 0.1667, 0.6667, 0.1711], ["Ga", 0.3333, 1.0, 0.1711], ["Ga", 0.1667, 0.1667, 0.1711], ["Ga", 0.3333, 0.5, 0.1711], ["Ga", 0.5, 0.8333, 0.1711], ["Ga", 0.5, 0.3333, 0.1711], ["Ga", 0.6667, 0.6667, 0.1711], ["Ga", 0.8333, 1.0, 0.1711], ["Ga", 0.6667, 0.1667, 0.1711], ["Ga", 0.8333, 0.5, 0.1711], ["Ga", 0.0, 0.8333, 0.1711], ["Ga", 1.0, 0.3333, 0.1711], ["N", 0.0, 0.5, 0.1851], ["N", 0.1667, 0.8333, 0.1851], ["N", 0.0, 0.0, 0.1851], ["N", 0.1667, 0.3333, 0.1851], ["N", 0.3333, 0.6667, 0.1851], ["N", 0.3333, 0.1667, 0.1851], ["N", 0.5, 0.5, 0.1851], ["N", 0.6667, 0.8333, 0.1851], ["N", 0.5, 0.0, 0.1851], ["N", 0.6667, 0.3333, 0.1851], ["N", 0.8333, 0.6667, 0.1851], ["N", 0.8333, 0.1667, 0.1851], ["Ga", 0.0, 0.5, 0.2281], ["Ga", 0.1667, 0.8333, 0.2281], ["Ga", 0.0, 0.0, 0.2281], ["Ga", 0.1667, 0.3333, 0.2281], ["Ga", 0.3333, 0.6667, 0.2281], ["Ga", 0.3333, 0.1667, 0.2281], ["Ga", 0.5, 0.5, 0.2281], ["Ga", 0.6667, 0.8333, 0.2281], ["Ga", 0.5, 0.0, 0.2281], ["Ga", 0.6667, 0.3333, 0.2281], ["Ga", 0.8333, 0.6667, 0.2281], ["Ga", 0.8333, 0.1667, 0.2281], ["N", 0.1667, 0.6667, 0.2421], ["N", 0.3333, 1.0, 0.2421], ["N", 0.1667, 0.1667, 0.2421], ["N", 0.3333, 0.5, 0.2421], ["N", 0.5, 0.8333, 0.2421], ["N", 0.5, 0.3333, 0.2421], ["N", 0.6667, 0.6667, 0.2421], ["N", 0.8333, 1.0, 0.2421], ["N", 0.6667, 0.1667, 0.2421], ["N", 0.8333, 0.5, 0.2421], ["N", 0.0, 0.8333, 0.2421], ["N", 1.0, 0.3333, 0.2421], ["H", 0.3333, 1.0, 0.2645], ["H", 0.1667, 0.1667, 0.2645], ["H", 0.3333, 0.5, 0.2645], ["H", 0.5, 0.8333, 0.2645], ["H", 0.6667, 0.6667, 0.2645], ["H", 0.6667, 0.1667, 0.2645], ["H", 0.8333, 0.5, 0.2645], ["H", 0.0, 0.8333, 0.2645], ["H", 1.0, 0.3333, 0.2645], ["O", 0.6057, 0.124, 0.8758], ["Sm", 0.0434, 0.768, 0.9268], ["Sm", 0.1207, 0.1772, 0.9215], ["O", 0.1161, 0.0386, 0.809], ["Sm", 0.8422, 0.1687, 0.884], ["O", 0.5534, 0.7175, 0.8009], ["O", 0.3264, 0.1376, 0.9592], ["Sm", 0.4193, 0.5192, 0.874], ["O", 0.3119, 0.6684, 0.657], ["O", 0.6816, 0.1372, 0.7699], ["O", 0.3166, 0.6467, 0.8868], ["O", 0.8199, 0.1646, 0.7208], ["Si", 0.6865, 0.711, 0.8163], ["O", 0.8526, 0.7001, 0.9579], ["Sm", 0.4799, 0.8853, 0.8928], ["O", 0.3964, 0.1485, 0.7444], ["O", 0.7167, 0.3645, 0.8191], ["Sm", 0.9696, 0.3163, 0.7606], ["O", 0.3613, 0.6603, 0.9595], ["O", 0.9834, 0.4597, 0.653], ["O", 0.0464, 0.601, 0.9023], ["O", 0.8159, 0.1943, 0.9617], ["Sm", 0.6847, 0.9836, 0.806], ["Sm", 0.1125, 0.5694, 0.8596], ["O", 0.7778, 0.699, 0.789], ["O", 0.8821, 0.3945, 0.8622], ["Sm", 0.5015, 0.8476, 0.6821], ["Si", 0.275, 0.067, 0.8128], ["O", 0.2141, 0.9797, 0.6993], ["O", 0.3683, 0.6206, 0.7503], ["O", 0.8441, 0.7273, 0.8913], ["Si", 0.5054, 0.6628, 0.9502], ["O", 0.7653, 0.6291, 0.7233], ["O", 0.924, 0.5146, 0.7094], ["O", 0.0058, 0.1106, 0.8667], ["O", 0.1459, 0.4373, 0.7188], ["Sm", 0.2808, 0.9188, 0.742], ["O", 0.1764, 0.3572, 0.7813], ["O", 0.3818, 0.2265, 0.808], ["O", 0.0757, 0.8388, 0.7638], ["O", 0.177, 0.858, 0.6499], ["Si", 0.8082, 0.3274, 0.9502], ["O", 0.9794, 0.4162, 0.8093], ["O", 0.5061, 0.5287, 0.9651], ["O", 0.9742, 0.6841, 0.8397], ["O", 0.2539, 0.7208, 0.7141], ["O", 0.327, 0.3038, 0.7036], ["Sm", 0.2829, 0.2734, 0.7505], ["Si", 0.8366, 0.3329, 0.8291], ["O", 0.1586, 0.3165, 0.6552], ["Sm", 0.7007, 0.6611, 0.6755], ["O", 0.2242, 0.7213, 0.8186], ["Si", 0.6066, 0.2283, 0.8996], ["Sm", 0.9961, 0.9014, 0.8593], ["O", 0.3048, 0.901, 0.915], ["O", 0.9602, 0.469, 0.9589], ["O", 0.7057, 0.9557, 0.9019], ["Sm", 0.8028, 0.3066, 0.6806], ["Sm", 0.0843, 0.6562, 0.6757], ["O", 0.6817, 0.3492, 0.963], ["Sm", 0.9776, 0.6442, 0.791], ["Si", 0.6846, 0.0507, 0.7406], ["O", 0.8115, 0.1756, 0.8335], ["Sm", 0.3023, 0.5744, 0.7982], ["O", 0.5985, 0.3685, 0.8928], ["Si", 0.7925, 0.4985, 0.7283], ["Si", 0.1786, 0.9897, 0.6655], ["O", 0.3327, 0.3466, 0.9049], ["Sm", 0.0752, 0.2298, 0.8245], ["Sm", 0.1602, 0.5111, 0.9299], ["O", 0.0524, 0.1129, 0.7348], ["O", 0.8174, 0.4675, 0.7621], ["Sm", 0.8023, 0.849, 0.927], ["O", 0.6427, 0.3257, 0.6565], ["O", 0.034, 0.9937, 0.658], ["O", 0.5384, 0.6582, 0.9161], ["O", 0.9728, 0.0167, 0.9576], ["O", 0.6237, 0.592, 0.8417], ["O", 0.8505, 0.1546, 0.6574], ["Sm", 0.7782, 0.5371, 0.8654], ["O", 0.1811, 0.3456, 0.959], ["O", 0.5017, 0.0227, 0.6583], ["Sm", 0.3328, 0.4847, 0.6813], ["O", 0.5364, 0.9858, 0.7234], ["O", 0.3428, 0.9756, 0.7946], ["O", 0.2395, 0.4531, 0.8412], ["O", 0.4748, 0.9026, 0.8374], ["O", 0.7089, 0.9229, 0.7535], ["Sm", 0.4579, 0.208, 0.6921], ["Sm", 0.9458, 0.9492, 0.7679], ["O", 0.2629, 0.9698, 0.8428], ["O", 0.6733, 0.8345, 0.6564], ["O", 0.2029, 0.8753, 0.9629], ["O", 0.6366, 0.8053, 0.9632], ["O", 0.3057, 0.1352, 0.6526], ["O", 0.128, 0.5816, 0.7638], ["O", 0.7652, 0.2951, 0.9156], ["O", 0.9181, 0.1202, 0.7884], ["O", 0.4816, 0.1474, 0.9225], ["O", 0.502, 0.4405, 0.7637], ["Si", 0.3549, 0.0022, 0.9447], ["O", 0.5329, 0.6697, 0.7035], ["Sm", 0.0172, 0.1588, 0.6874], ["Sm", 0.4823, 0.3498, 0.9371], ["Sm", 0.5819, 0.2969, 0.7761], ["O", 0.8881, 0.6684, 0.6546], ["O", 0.0482, 0.3248, 0.9041], ["O", 0.0661, 0.9595, 0.9054], ["Sm", 0.5945, 0.6581, 0.7501], ["Si", 0.2219, 0.5896, 0.7355], ["O", 0.4766, 0.9894, 0.9622], ["Si", 0.3314, 0.8842, 0.8251], ["O", 0.5076, 0.4963, 0.6545], ["O", 0.66, 0.3486, 0.7182], ["O", 0.7902, 0.869, 0.829]]}, "definitions": "The barrier for holes is the channel's valence edge less the insulator's, and that for electrons is the insulator's conduction edge less the channel's. By our own rule, the glass's valence edge passes over one filled level for every 20 anions, which in oxides usually puts it 0.2 to 0.7 eV under the highest, and with nitrogen can put it further. Its conduction edge passes over up to as many empty levels that are spread over fewer than ten atoms.", "run_times": ["r²SCAN and HSE06 on the channel's crystal in our DFT code (4 atoms): 11 s on 16 vCPUs (Intel Xeon).", "melt, quench and vibrations of the glass with PET-MAD, 6 runs (98 atoms): 965 to 2,039 s each on 4 vCPUs (AMD EPYC, Intel Xeon).", "r²SCAN relaxation of the glass in our DFT code, 6 runs (98 atoms): 148 to 1,023 s each on 16 vCPUs (Intel Xeon).", "levels of the glass in our DFT code, once with HSE06 and twice with dielectric-dependent PBE0, 6 runs (98 atoms): 251 to 638 s each on 16 vCPUs (Intel Xeon).", "melt and quench of the insulator on the channel with PET-MAD, 10 runs (283 atoms): 1,147 to 3,467 s each on 16 vCPUs (AMD EPYC).", "r²SCAN relaxation of the stack in our DFT code, 10 runs (373 atoms): 385 to 1,475 s each on 16 vCPUs (AMD EPYC, Intel Xeon)."]}